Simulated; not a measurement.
{"formula": "Cd2I3Br", "space_group": "Pmm2", "property": "orbital make-up of the electronic states", "method": {"name": "r²SCAN+rVV10, with Löwdin's projections of the states", "program": "our DFT code", "known_error": "In our tests on 61 crystals, our DFT code and VASP agreed within 0.05 eV on a centre and 1 point on a share nine times in ten, but another choice of orbitals often changes a share by 10 to 60% of itself, and typically moves a centre by 0.1 eV, or by 0.3 for an early metal's d and 0.7 for a metal's p."}, "notes": ["Our DFT code projects the states on free atoms' orbitals, made orthogonal by Löwdin's method, and our own script averages over energy, so counts and shares are approximate.", "A shell's centre is the mean energy of the middle 80% of its filled states, over all its element's atoms, and its marks are the means around their 10% and 90% points. Its count includes its share of the bonds, so a formally empty shell has one too.", "In our tests against measurement (in arXiv:1505.05245 and arXiv:2007.11150), r²SCAN put the d states of Zn and Cd 1.6 to 3.2 eV too high.", "Energies are from the valence-band top, and states are counted down to −17 eV. A shell may have gaps between its marks, so its centre is a mean and needn't be a level. Weight in a distant band can pull a mark far out, and the centre too.", "The shares of the highest filled and the lowest empty state are means over any states that are degenerate with them. Those within 0.3 eV can differ, since a flatter band nearby can outweigh that state.", "These states are calculated without spin–orbit coupling, which would split Br 4p and I 5p.", "The remaining notes are on the crystal's structure and ground state.", "The gap of a halide in r²SCAN+rVV10 is typically 25 to 35% too narrow, by our tests.", "With spin–orbit coupling a gap in r²SCAN+rVV10 is usually too narrow, so it needn't be nearer the real one than the gap without."], "caution": "Some of these results are doubtful; see the notes after them.", "values": {"filled_shells": {"Cd 4d": {"electrons_per_atom": 10.0, "centre_eV": -7.84, "lower_mark_eV": -8.0, "upper_mark_eV": -7.7}, "I 5p": {"electrons_per_atom": 5.5, "centre_eV": -1.49, "lower_mark_eV": -3.4, "upper_mark_eV": -0.4}, "Br 4p": {"electrons_per_atom": 5.6, "centre_eV": -2.11, "lower_mark_eV": -3.8, "upper_mark_eV": -1.0}}, "shares_within_0.3_eV_of_the_valence_band_top_percent": {"I 5p": 95, "Br 4p": 3, "Cd 4d": 1, "the rest": 1}, "shares_within_0.3_eV_of_the_conduction_band_bottom_percent": {"I 5p": 19, "Br 4p": 6, "the rest": 75}, "shares_of_the_highest_filled_state_percent": {"I 5p": 95, "Br 4p": 3, "Cd 4d": 2}, "shares_of_the_lowest_empty_state_percent": {"I 5p": 16, "Br 4p": 6, "the rest": 78}}, "structure": {"cell": {"a": 4.312, "b": 4.38, "c": 12.226}, "sites": [["Cd", "1a", 0, 0, 0], ["Cd", "1d", 0.5, 0.5, 0.4797], ["I", "1b", 0, 0.5, 0.3345], ["I", "1b", 0, 0.5, 0.858], ["I", "1c", 0.5, 0, 0.6231], ["Br", "1c", 0.5, 0, 0.1242]], "relaxed_in": "r²SCAN+rVV10", "starting_structure": "a calculated one from the Open Quantum Materials Database"}, "ground_state": {"method": "r²SCAN+rVV10", "program": "our DFT code", "energy_above_hull_meV_per_atom": 48, "magnetic_order": "none"}, "notes_on_the_results": {"notes": ["The rest of the states lies in shells that aren't named, such as most elements' outer s, or in no orbital, as between the atoms. At the conduction-band bottom it is so large that the named shells are a poor description. Most metals' empty p shells aren't projected on, so their neighbours' counts and shares take in part of that weight."]}, "run_times": {"this_property": ["Our DFT code, r²SCAN+rVV10 single point with density of states (6 atoms, 108 k-points, 845-point k-mesh for the density of states): 30 s on 16 vCPUs (Intel Xeon)."]}}